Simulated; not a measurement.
{"formula": "Sr7Nb6O21", "space_group": "R-3", "property": "surface energy and work function", "of": {"face": "(1 0 -1 1)", "terminations": ["O (out of SrO2), with O at 0.62 Å beneath it as cut", "SrO2, with SrO (out of SrO2) at 0.46 Å and NbO2 at 0.78 Å beneath it as cut"]}, "method": {"name": "r²SCAN on a slab", "program": "dft", "known_error": "In our r²SCAN tests, work functions were 0.2 eV too low on average and up to 0.7 (37 faces of 16 crystals), and five elements' mean surface energies within 21% of measurement; compounds' are untested."}, "notes": ["The surface stress is rough: in our test on one face of a metal, it went from 0.8 to 1.9 N/m with the mesh and the thickness.", "The cut isn't flat, but goes round some atoms.", "The slab's two sides differ, so its energy and stress are their means, and any pair of numbers is in the order of the terminations.", "The slab is bare and stoichiometric. A learned potential (PET-OMat) chose its cut and starting positions, from which r²SCAN relaxed it, with its middle held. A reconstruction may have been missed, and no other thickness was tried."], "caution": "Some of these results are doubtful; see the notes after them.", "structure": {"cell": {"a": 5.679, "c": 48.53}, "sites": [["Sr", "3a", 0, 0, 0], ["Sr", "6c", 0, 0, 0.1525], ["Sr", "6c", 0, 0, 0.2327], ["Sr", "6c", 0, 0, 0.3837], ["Nb", "6c", 0, 0, 0.0728], ["Nb", "6c", 0, 0, 0.3095], ["Nb", "6c", 0, 0, 0.457], ["O", "9e", 0.5, 0, 0], ["O", "18f", 0.0048, 0.4623, 0.2398], ["O", "18f", 0.001, 0.4388, 0.1404], ["O", "18f", 0.0054, 0.5243, 0.6196]], "relaxed_in": "r²SCAN", "starting_structure": "a measured one from the Crystallography Open Database", "slab": {"atoms": 102, "thickness_A": 14.7, "surface_cell": {"a": 5.68, "b": 16.51, "gamma": 99.9}}}, "values": {"mean_surface_energy_J_per_m2": 1.32, "work_function_eV": [3.25, 2.45], "mean_tensile_surface_stress_averaged_over_directions_N_per_m": 0.4, "outer_atoms_move_out_from_slab_middle_A": [{"O": -0.36}, {"Sr": 0.14, "O": {"least": 0.23, "greatest": 0.47}}]}, "ground_state": {"method": "r²SCAN", "program": "dft", "energy_above_hull_meV_per_atom": 0, "magnetic_order": "none"}, "notes_on_the_results": {"notes": ["Relaxing moves O atoms by up to 1.5 Å, so the values are of a face that has rearranged, and may no longer end as it was cut.", "The cut breaks 22.7 Sr–O (2.56 to 3.09 Å) and 7.6 Nb–O (1.96 to 2.19 Å) bonds per nm², besides 5.4 Sr–O (3.24 to 3.32 Å) contacts, for the two new faces together.", "The remaining notes are on the crystal's structure and ground state.", "The ground state's Fermi level lies about 0.4 eV above a gap of about 3.0 eV, with 2 electrons between them for every 34 atoms."]}, "run_times": {"this_property": ["The learned potential PET-OMat, first guess at the structure, which DFT may not use (34 atoms): 12 s on 4 vCPUs (AMD EPYC).", "The learned potential PET-OMat, screening and relaxations of candidate slabs, 6 runs: from 8 s (at most 96 atoms) to 13 min (at most 173 atoms, 13 faces) on 16 vCPUs, summing to 20 min.", "r²SCAN relaxation in a fixed cell, 4 runs (cell with vacuum): from 23 s (34 atoms, 49 k-points, 7 steps) to 15 min (102 atoms, 21 k-points, 13 steps) on 16 vCPUs (AMD EPYC), summing to 27 min.", "r²SCAN single point, 7 runs: from 20 s (34 atoms, 100 k-points, cell with vacuum) to 7.6 min (102 atoms, 40 k-points, cell with vacuum) on 16 vCPUs (AMD EPYC), summing to 25 min.", "Together these used 19 vCPU-hours.", "These runs were for 4 cuts of its faces together."]}}